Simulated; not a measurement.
{"formula": "LaPdAs", "space_group": "P6_3/mmc", "property": "Seebeck coefficient against doping and temperature", "of": {"carriers": "holes"}, "method": {"name": "Boltzmann equation at a constant relaxation time, on HSE06's bands with spin–orbit coupling, as our own script fitted them to its levels and r²SCAN's", "program": "The DFT code and BoltzTraP2 26.3.1", "known_error": "In our tests on five undoped semimetals at 300 K, it had the wrong sign in two, and missed the measured coefficients by 8 to 79 μV/K, while it gave another, Fe₂VAl, a false gap of about 1 eV. In later tests with the DFT code on ScAs and WSi₂, whose bands overlap by over 1 eV, it had the right signs, and missed their small coefficients by up to 7 μV/K. Our only test on a doped crystal whose bands overlap by over 0.1 eV in r²SCAN was Cu₃SbSe₄, which is really a semiconductor, and there it missed measured coefficients by up to 370 μV/K. Our checks add no k-points between the lines that a note describes, so a value can occasionally be off by several times what they show, above all where many bands cross near an edge, as in a supercell."}, "notes": ["Each mass is that of one parabolic band with as many holes and the same conductivity or Seebeck coefficient. Those are of the holes alone, and count the undoped crystal's own among them.", "The values without an axis are for grains of all orientations side by side.", "While one sign of carrier conducts, the coefficient depends on how the relaxation time changes with energy, and not on its length. The second set of values has scattering in proportion to the density of states, which in doped crystals missed measurements by more, nearly always falling short, and sometimes had the wrong sign. Among undoped semimetals it had the measured sign in CoSi, NbP, NbAs, TaAs and ScAs, but on r²SCAN's bands not in Fe₂VAl.", "Doping only moves the Fermi level in the static crystal's bands, which is crude at 10²¹ per cm³. Phonon drag and polarons are left out, and whether the crystal can be so doped or so heated isn't calculated."], "caution": "Some of these results are doubtful; see the notes after them.", "structure": {"cell": {"a": 4.407, "c": 8.007}, "sites": [["La", "2a", 0, 0, 0], ["Pd", "2c", "1/3", "2/3", 0.25], ["As", "2d", "1/3", "2/3", 0.75]], "relaxed_in": "r²SCAN", "starting_structure": "a calculated one from the Materials Project"}, "values": {"net_doping_per_cm3": [1e+18, 1e+19, 1e+20, 1e+21], "seebeck_coefficient_microvolt_per_K": {"300 K": [-9, -8, 4, 13], "600 K": [-2, 0, 13, 26], "900 K": [5, 6, 18, 37]}, "seebeck_coefficient_with_scattering_by_density_of_states_microvolt_per_K": {"300 K": [102, 102, 89, 2], "600 K": [89, 88, 70, 3], "900 K": [69, 68, 57, 3]}, "seebeck_coefficient_by_axis_microvolt_per_K": {"a": {"300 K": [-10, -9, 3, 14], "600 K": [1, 3, 15, 27], "900 K": [13, 14, 24, 39]}, "c": {"300 K": [-2, -1, 10, 5], "600 K": [-28, -26, -1, 15], "900 K": [-57, -54, -29, 23]}}, "conductivity_over_relaxation_time_1e18_per_ohm_m_s": {"300 K": [27, 26, 26, 85], "600 K": [31, 31, 31, 84], "900 K": [37, 37, 38, 83]}, "conductivity_over_relaxation_time_by_axis_1e18_per_ohm_m_s": {"a": {"300 K": [36, 36, 36, 110], "600 K": [41, 41, 42, 110], "900 K": [49, 49, 51, 110]}, "c": {"300 K": [7.5, 7.5, 7.8, 27], "600 K": [9.6, 9.6, 9.7, 26], "900 K": [13, 13, 13, 25]}}, "undoped_seebeck_coefficient_microvolt_per_K": {"300 K": -9, "600 K": -2, "900 K": 5}, "undoped_seebeck_coefficient_with_scattering_by_density_of_states_microvolt_per_K": {"300 K": 102, "600 K": 90, "900 K": 69}, "undoped_seebeck_coefficient_by_axis_microvolt_per_K": {"a": {"300 K": -10, "600 K": 1, "900 K": 13}, "c": {"300 K": -2, "600 K": -28, "900 K": -57}}, "undoped_conductivity_over_relaxation_time_1e18_per_ohm_m_s": {"300 K": 27, "600 K": 31, "900 K": 37}, "undoped_conductivity_over_relaxation_time_by_axis_1e18_per_ohm_m_s": {"a": {"300 K": 36, "600 K": 41, "900 K": 49}, "c": {"300 K": 7.5, "600 K": 9.6, "900 K": 13}}, "undoped_carriers_of_each_sign_per_cm3": {"300 K": 1.4e+20, "600 K": 1.8e+20, "900 K": 2.5e+20}, "fermi_level_below_the_valence_band_top_eV": {"300 K": [0.36, 0.36, 0.39, 0.89], "600 K": [0.4, 0.4, 0.43, 0.89], "900 K": [0.45, 0.45, 0.48, 0.88]}, "conductivity_mass_in_electron_masses": {"300 K": [0.2, 0.2, 0.2, 0.33], "600 K": [0.21, 0.21, 0.22, 0.33], "900 K": [0.23, 0.23, 0.24, 0.34]}, "seebeck_mass_in_electron_masses": {"300 K": [0.31, 0.31, 0.32, 0.45], "600 K": [0.32, 0.32, 0.32, 0.43], "900 K": [0.33, 0.33, 0.34, 0.42]}, "highest_power_factor_over_relaxation_time_1e10_W_per_m_K2_s": {"300 K": 1.8, "600 K": 6.2, "900 K": 12}, "doping_at_that_power_factor_per_cm3": {"300 K": 8e+20, "600 K": 8e+20, "900 K": 8e+20}, "seebeck_coefficient_at_that_power_factor_microvolt_per_K": {"300 K": 15, "600 K": 30, "900 K": 42}, "overlap_of_these_bands_eV": 0.41}, "ground_state": {"method": "r²SCAN", "program": "dft", "energy_above_hull_meV_per_atom": 0, "magnetic_order": "none"}, "notes_on_the_results": {"notes": ["The bands are r²SCAN's, corrected by a fit to HSE06's own levels at 67 k-points. Near the edges the fit misses a point that is left out of it by about 4 meV, on average.", "The bands have an overlap of 0.41 eV, against an overlap of 0.34 eV in r²SCAN with spin–orbit coupling. A narrow gap or an overlap can change much with the method, and these results with it. HSE06 was made self-consistent on a thin k-mesh, which can widen a narrow gap by about 0.05 eV. HSE06 places f bands only roughly, so these results would be unreliable if the narrow f bands of La lay near a band edge, which this calculation doesn't tell.", "Within 0.3 eV of their top, the valence bands have maxima at Γ (one valley).", "The sums count the calculated bands' states within 1.2 eV of the band edges, with BoltzTraP2's limit on the Fermi function's argument (fd._FD_XMAX) set to 60. For the second set, our script finds the mean squared velocity at each energy in bins of 0.005 meV, on up to eight randomly shifted k-meshes.", "BoltzTraP2 interpolated the bands from 3,518 k-points that symmetry leaves distinct, and misses further points near the edges by about 1 meV. The crystal's lattice planes lie up to 8.0 Å apart, so each k-point near a band edge was put on a line of 20 across the zone, at right angles to those planes. As a check, the sums were repeated with lines of half as many, and with a Fourier series that is smoother from one line to the next, and on a coarser mesh of the interpolated bands, each time with other random shifts. That changes the given tables of Seebeck coefficients and conductivities by 3% or less, with a coefficient's size taken as at least 86 μV/K and at most 500.", "If the real crystal has a gap, even HSE06 may leave it too narrow or closed, since the structure was relaxed without one, which can move the bonds that set it.", "The undoped crystal's own electrons and holes change the coefficient by 10 μV/K or more up to 10²⁰ per cm³ at 300 K, up to 10²⁰ at 600 K and up to 10²⁰ at 900 K, and the second set's often at heavier doping and lower temperature too. Those values, of which some even have their sign reversed, hang on the overlap, and on giving electrons and holes the same relaxation time.", "The undoped values hang on the overlap, and the coefficient above all on the assumption that electrons and holes have the same relaxation time. At 300 and 600 K the two sets disagree even in its sign, so the bands alone don't settle it.", "The highest power factor is sought among the dopings of 10¹⁷ to 10²¹ per cm³ that give the coefficient the carriers' own sign, and leave the Fermi level within 0.5 eV of the overlap. At 300, 600 and 900 K its coefficient is under 100 μV/K in size, so the carriers' own conduction of heat would leave a poor thermoelectric."]}, "run_times": {"this_property": ["r²SCAN+SOC single point with band energies, 30 runs (6 atoms, 500 k-points): from 12 s (bands at 17 k-points) to 2.4 min (bands at 149 k-points) on 16 vCPUs, summing to 20 min.", "Gaussian-process model of a hybrid's correction to the bands, 4 runs: 2 to 3 s each on 4 vCPUs (Intel Xeon), summing to 9 s.", "HSE06+SOC single point with band energies, 3 runs (6 atoms, 32 k-points, light settings): from 6.7 min to 9.4 min (both of those: bands at 18 k-points) on 16 vCPUs (AMD EPYC), summing to 24 min.", "BoltzTraP2, band interpolation and Boltzmann transport, 3 runs (6 atoms, 8 bands): from 2.8 min (3,013 irreducible k-points) to 4.9 min (3,518 irreducible k-points) on 16 vCPUs (AMD EPYC), summing to 12 min.", "BoltzTraP2, band interpolation and Boltzmann transport (6 atoms, 8 bands, 3,518 irreducible k-points): 96 s on 4 vCPUs (AMD EPYC).", "BoltzTraP2, band interpolation and search for valleys (6 atoms, 8 bands, 707 irreducible k-points): 55 s on 4 vCPUs (Intel Xeon).", "Together these used 15 vCPU-hours."]}}